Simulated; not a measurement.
{"formula": "Sr3Mg2Cu2As4", "space_group": "P-3m1", "property": "point defect", "of": {"defect": "Sr vacancy", "site": ["Sr", "2c", 0, 0, 0.265]}, "method": {"name": "r²SCAN supercell at one k-point, searched from several starting structures in PBEsol, corrected for its size, and set against HSE06's band edges", "program": "VASP 6.6.1, with our DFT code for the band edges and the permittivity, and pydefect 0.10.1 for the correction"}, "notes": ["At a charge of 0 or above, the vacancy's holes can bond the anions around it in many ways. So further starting structures brought those anions together, or moved one towards the empty site. The most promising new structures, if any, were also relaxed in r²SCAN, and count where it finds them clearly lower. A still lower one isn't ruled out."], "caution": "Some of these results are doubtful; see the notes after them.", "structure": {"cell": {"a": 4.317, "c": 15.979}, "sites": [["Sr", "1a", 0, 0, 0], ["Sr", "2c", 0, 0, 0.265], ["Mg", "2d", "1/3", "2/3", 0.4405], ["Cu", "2d", "1/3", "2/3", 0.867], ["As", "2d", "1/3", "2/3", 0.1325], ["As", "2d", "1/3", "2/3", 0.6113]], "relaxed_in": "r²SCAN", "starting_structure": "a calculated one from the Alexandria database"}, "values": {"host_band_gap_eV": 1.0, "stable_charges": [0, -1, -2], "transition_levels": [{"charges": "0/-1", "above_valence_band_eV": 0.02, "below_conduction_band_eV": 0.98, "kind": "shallow acceptor"}, {"charges": "-1/-2", "above_valence_band_eV": 0.06, "below_conduction_band_eV": 0.94, "kind": "shallow acceptor"}], "formation_energy_with_fermi_level_at_valence_band_top_eV": {"0": 1.54, "-1": 1.55, "-2": 1.62}, "formation_energy_with_fermi_level_in_mid_gap_eV": 0.62, "growth_for_these_energies": {"favours_the_defect": "most", "chemical_potentials_from_elements_at_0_K_eV": {"Sr": -2.62}, "in_equilibrium_with": ["the phases into which the crystal would decompose, in its place", "solid SrCuAs from the Materials Project", "solid SrCu₂As₂ (structure by analogy)"]}, "opposite_growth": {"chemical_potentials_from_elements_at_0_K_eV": {"Sr": -1.3}, "in_equilibrium_with": ["the phases into which the crystal would decompose, in its place", "elemental Cu", "solid SrCuAs from the Materials Project", "solid SrMg₂As₂ from the Materials Project", "solid Sr₂MgAs₂ from OQMD"], "adds_to_formation_energy_eV": 1.32}}, "ground_state": {"method": "r²SCAN", "program": "our DFT code", "energy_above_hull_meV_per_atom": 7, "magnetic_order": "none"}, "notes_on_the_results": {"notes": ["Charges from +2 to −2 were calculated, in a supercell of 77 atoms whose images lie 11.4 Å apart. There, at one mean-value k-point, away from Γ, VASP relaxed 19 defect structures with PBEsol, and then, with r²SCAN, the best at each charge that the defect held. A relaxation stops, often at its first step in the second functional, once it is predicted to gain under 4 meV more in the first or 8 meV in the second, and that gain is counted. One that runs out of steps may have up to 50 meV left. The size correction (after Kumagai and Oba) uses a static permittivity of 15.8 to 16.1 by axis. Of two sites it is on the one that is lowest at a charge of −2, by 0.11 eV in PBEsol. Its other charges were started only there, and on another site its levels may differ.", "Aligned by the mean electrostatic potential, HSE06's valence-band top lies 0.31 eV below r²SCAN's, and its conduction-band bottom 0.11 eV above r²SCAN's, whose gap is 0.58 eV with the supercell's settings. Unless it is said below, a deep level stays put while those edges move, so its depth changes by that edge's shift.", "The level (0/−1) is shallow: no deeper state of its hole was found by a search that began in PBEsol, and a hydrogen-like model with a calculated band mass of 0.3 free-electron masses binds it by roughly 0.016 eV. The level (−1/−2) is shallow: no deeper state of its hole was found by a search that began in PBEsol, and a hydrogen-like model with a calculated band mass of 0.3 free-electron masses binds it by roughly 0.063 eV.", "At a charge of −2, its 6 nearest As (at first 3.18 to 3.27 Å away) move about 0.05 Å outwards, its 3 nearest Cu (at first 3.27 Å away) move about 0.05 Å inwards, and its 3 nearest Mg (at first 3.75 Å away) move about 0.1 Å inwards.", "These energies put the crystal 7 meV per atom above its competing phases of other formulas, which is within the functional's error, so it is taken as level with them, which narrows the chemical potentials' range or fixes them.", "These numbers aren't settled, and are only for information. With the Fermi level at the valence-band top, the formation energy came out at 5.42 eV at a charge of +1.", "With the Fermi level at the valence-band top, the formation energy is 5.75 eV at a charge of +2. By these runs that charge is never stable, and in a larger cell the defect may not keep it.", "With the Fermi level less than 0.19 eV below the conduction-band bottom its energy is below zero, so it would form until it had pushed the Fermi level back.", "The remaining notes are on the crystal's structure and ground state.", "At its size, the gap in r²SCAN is typically 20 to 40% too narrow, by our tests, and can be under half the real one."], "on_the_method": {"known_error": "This sort of defect wasn't checked systematically, but donors' levels deeper than 0.1 eV were 0.4 eV from measured ones on average, and anion vacancies' 0.6 eV; formation energies were 0.5 eV off for Schottky and Frenkel pairs, nearly all in halides, and a like calculation of neutral oxygen vacancies was 0.8 eV off."}}, "run_times": {"this_property": ["Our DFT code, r²SCAN single point (11 atoms, 54 k-points): 9 s on 4 vCPUs (AMD EPYC).", "Our DFT code, HSE06 single point with band energies, 2 runs (11 atoms, 98 k-points, bands at 1 k-point): 71 to 73 s each on 16 vCPUs (AMD EPYC).", "Our DFT code, r²SCAN single point with band energies (11 atoms, 98 k-points, bands at 4 k-points): 9 s on 4 vCPUs (AMD EPYC).", "Our DFT code, r²SCAN DFPT Γ-point phonons, permittivity and Born charges with their ground state (11 atoms, 98 k-points, 242-point k-mesh for the density and further k-points of its own for the field's response): 2.4 min on 16 vCPUs (AMD EPYC).", "pydefect, finite-size charge corrections, 16 runs: 2 to 3 s each on 4 vCPUs (AMD EPYC), summing to 40 s.", "Its runs, timed or not, include those on the perfect crystal, and any on an element, but not those behind its hull of competing phases."]}}